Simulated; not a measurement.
{"formula": "Sc6Sn2O", "space_group": "P-3m1", "property": "phonon spectrum", "method": {"name": "harmonic phonons by finite displacements in r²SCAN", "program": "The DFT code for the forces and phonopy 4.13 for the interpolation, with our own scripts for the force constants and sums", "known_error": "In our tests on crystals that r²SCAN makes magnetic metals, the highest optical frequency at Γ, without any longitudinal shift, was typically 4% from the measured one and at worst 19% (12 crystals), but it gave a stable ferromagnet (hcp Co) a large imaginary mode in two programs."}, "notes": ["The force constants are from frozen waves at 6 distinct wavevectors, on a superlattice that is at least 12 Å across.", "The electrons are smeared by 0.15 eV, which weakens any anomaly that comes from the Fermi surface.", "The sums over the modes are given whether or not the crystal survives to each temperature, and leave out anharmonicity, thermal expansion, the electrons' part and the spins' part.", "The k-points can move a metal's low modes far: in our tests a denser mesh raised one by half in one metal, and made a large imaginary one real in another.", "The spectrum is that of this magnetic state, and weak moments that the real metal lacks could hide an instability.", "An instability that the Fermi surface causes between the calculated wavevectors could be missed, as could a weak one to a uniform strain.", "The Debye temperature is that of a Debye spectrum with the same mean frequency, and can lie far from the usual one, which rests on the sound waves.", "The dispersion's lines are in the reciprocal axes of the conventional cell, and run from Γ up to the wave that doubles the primitive cell. A point with * is interpolated, which is least sure for the lowest branches, and can make a real mode imaginary.", "The values leave out spin–orbit coupling.", "The remaining notes are on the crystal's structure and ground state.", "r²SCAN can give a metal moments that are too large, or that the real one lacks, and can choose the wrong order."], "caution": "The crystal's structure or ground state is in some doubt; see the notes after the results.", "structure": {"cell": {"a": 6.312, "c": 5.197}, "sites": [["Sc", "6i", 0.1662, 0.8338, 0.2519], ["Sn", "2d", "1/3", "2/3", 0.7468], ["O", "1a", 0, 0, 0]], "relaxed_in": "r²SCAN", "starting_structure": "a calculated one from the Alexandria database"}, "values": {"has_imaginary_modes": false, "highest_frequency_cm-1": 384, "optical_frequencies_at_gamma_cm-1": [105, 105, 111, 120, 120, 126, 149, 149, 149, 169, 169, 204, 204, 216, 219, 219, 224, 224, 236, 274, 299, 349, 349, 369], "frequencies_at_zone_boundary_cm-1": {"M": [77, 84, 84, 90, 113, 118, 120, 123, 141, 147, 162, 166, 169, 189, 189, 192, 203, 203, 206, 209, 209, 241, 250, 288, 346, 346, 371], "A": [82, 82, 88, 88, 111, 111, 137, 137, 141, 141, 161, 169, 178, 178, 188, 193, 204, 204, 231, 231, 235, 235, 274, 302, 352, 352, 384], "L": [102, 103, 106, 106, 113, 116, 120, 125, 140, 151, 161, 172, 184, 187, 189, 190, 193, 210, 225, 225, 226, 233, 255, 283, 351, 353, 376]}, "dispersion_cm-1": {"(ζ, 0, 0)": {"ζ = 0": [0, 0, 0, 105, 105, 111, 120, 120, 126, 149, 149, 149, 169, 169, 204, 204, 216, 219, 219, 224, 224, 236, 274, 299, 349, 349, 369], "ζ = 1/4*": [45, 46, 79, 107, 108, 113, 116, 120, 131, 149, 150, 154, 169, 176, 203, 204, 204, 211, 214, 217, 218, 238, 264, 294, 347, 348, 370], "ζ = 1/2": [77, 84, 84, 90, 113, 118, 120, 123, 141, 147, 162, 166, 169, 189, 189, 192, 203, 203, 206, 209, 209, 241, 250, 288, 346, 346, 371]}, "(ζ, ζ, 0)": {"ζ = 0": [0, 0, 0, 105, 105, 111, 120, 120, 126, 149, 149, 149, 169, 169, 204, 204, 216, 219, 219, 224, 224, 236, 274, 299, 349, 349, 369], "ζ = 1/3*": [91, 92, 92, 99, 105, 105, 117, 143, 143, 148, 148, 150, 173, 173, 197, 197, 198, 211, 211, 215, 215, 234, 240, 286, 346, 346, 371], "ζ = 1/2": [77, 84, 84, 90, 113, 118, 120, 123, 141, 147, 162, 166, 169, 189, 189, 192, 203, 203, 206, 209, 209, 241, 250, 288, 346, 346, 371]}, "(0, 0, ζ)": {"ζ = 0": [0, 0, 0, 105, 105, 111, 120, 120, 126, 149, 149, 149, 169, 169, 204, 204, 216, 219, 219, 224, 224, 236, 274, 299, 349, 349, 369], "ζ = 1/4": [47, 47, 83, 103, 103, 111, 129, 129, 137, 145, 145, 153, 176, 176, 201, 206, 206, 219, 219, 225, 232, 232, 273, 299, 351, 351, 378], "ζ = 1/2": [82, 82, 88, 88, 111, 111, 137, 137, 141, 141, 161, 169, 178, 178, 188, 193, 204, 204, 231, 231, 235, 235, 274, 302, 352, 352, 384]}}, "density_of_states": {"bin_width_cm-1": 20, "percent_of_modes": [0, 0, 1, 2, 6, 15, 7, 10, 9, 8, 13, 10, 3, 1, 4, 0, 0, 7, 3, 0]}, "mean_frequency_cm-1": 189, "mean_frequency_by_element_cm-1": {"Sc": 190, "Sn": 113, "O": 337}, "debye_temperature_of_the_mean_frequency_K": 363, "widest_gap_cm-1": 44, "branch_groups": [{"branches": 24, "range_cm-1": [0, 302], "kinetic_energy_percent": {"Sc": 74, "Sn": 25}}, {"branches": 2, "range_cm-1": [346, 353], "kinetic_energy_percent": {"O": 86, "Sc": 14}}, {"branches": 1, "range_cm-1": [369, 384], "kinetic_energy_percent": {"O": 93}}], "zero_point_energy_meV_per_atom": 35.2, "vibrational_free_energy_meV_per_atom": {"50 K": 35, "100 K": 32, "200 K": 16, "298 K": -11, "600 K": -135, "1000 K": -359}, "vibrational_entropy_J_per_K_mol_atoms": {"50 K": 2.2, "100 K": 9.1, "200 K": 21.6, "298 K": 30.5, "600 K": 47.2, "1000 K": 59.8}, "isochoric_heat_capacity_J_per_K_mol_atoms": {"50 K": 5.6, "100 K": 14.4, "200 K": 21.1, "298 K": 23.1, "600 K": 24.4, "1000 K": 24.8}, "isochoric_specific_heat_at_298_K_J_per_g_K": 0.397, "mean_on_site_force_constant_N_per_m": {"Sc": 104, "Sn": 97, "O": 111}, "rms_displacement_along_one_axis_at_298_K_Å": {"Sc": 0.084, "Sn": 0.079, "O": 0.083}, "rms_displacement_along_one_axis_at_0_K_Å": {"Sc": 0.047, "Sn": 0.037, "O": 0.058}, "rms_displacement_by_axis_at_298_K_Å": {"Sc": {"c": 0.083, "perpendicular to c": 0.085}, "Sn": {"c": 0.081, "perpendicular to c": 0.078}, "O": {"c": 0.079, "perpendicular to c": 0.085}}}, "ground_state": {"method": "r²SCAN", "program": "dft", "energy_above_hull_meV_per_atom": 6, "magnetic_order": "ferromagnetic", "kind_of_order_is_decided_in_this_method": false}, "notes_on_the_results": {"notes": ["The zone's boundary is listed only where a wave doubles the cell. The softest mode there has 56% of its kinetic energy on Sc and 44% on Sn, and moves the atoms mostly perpendicular to c. Sc moves furthest.", "The forces are those of its calculated ferromagnetic order at 0 K.", "The remaining notes are on the crystal's structure and ground state.", "The magnetic order is undecided, since the lowest states are too close to rank with confidence."]}, "run_times": {"this_property": ["r²SCAN single point, 43 runs (spin-polarised): from 23 s (9 atoms, 576 k-points) to 25 min (36 atoms, 144 k-points) on 16 vCPUs, summing to 5.2 h.", "phonopy, phonon spectrum and thermal properties from given force constants (9 atoms): 2 s on 4 vCPUs (Intel Xeon).", "phonopy, phonon density of states from given force constants (9 atoms): 2 s on 4 vCPUs (Intel Xeon).", "phonopy, phonon dispersion from given force constants (9 atoms): 1 s on 4 vCPUs (Intel Xeon).", "Together these used 83 vCPU-hours."]}}